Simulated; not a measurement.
{"formula": "Rb4La3NpSe8", "space_group": "R-3m", "property": "magnetic ordering temperature, exchange couplings and magnons", "method": {"name": "r²SCAN+rVV10 fit to collinear orders' energies, with a classical Monte Carlo", "program": "The DFT code and UppASD 6.0.2", "known_error": "Our tests had too few crystals with such spins to give its error."}, "notes": ["These values belong to the calculated collinear order, which may well not be the real one, and another order would have others.", "The couplings are from the energies of collinear orders, with the relaxed crystal held. 6 runs were made, in cells of up to 32 atoms. The k-meshes have 12 to 16 points.", "The Curie–Weiss temperature is much rougher than an ordering temperature, and can have the wrong sign where couplings compete.", "With the same couplings, quantum spins S would have mean-field and Curie–Weiss temperatures (S + 1)/S times as large as these classical ones.", "The remaining notes are on the crystal's structure and ground state.", "A partly filled 5f shell has several states in r²SCAN, and a calculation can end in one that is up to 0.1 eV per atom above the lowest, with another gap and another ranking of the magnetic orders.", "The ground state's moments on neptunium are the spins alone, without the orbital moments that spin–orbit coupling brings. The real moments on neptunium, and their order, may be quite different, or they may vanish.", "r²SCAN puts the filled 5f levels of neptunium too high and the empty ones too low, so the real gap may be much wider than r²SCAN's.", "With spin–orbit coupling a gap in r²SCAN+rVV10 is usually too narrow, so it needn't be nearer the real one than the gap without.", "r²SCAN+rVV10 can choose the wrong magnetic order, or give one to a crystal that really has none."], "caution": "Some of these results are doubtful; see the notes after them.", "structure": {"cell": {"a": 8.83, "c": 23.628}, "sites": [["Rb", "3a", 0, 0, 0], ["Rb", "9e", 0.5, 0, 0], ["La", "9d", 0.5, 0, 0.5], ["Np", "3b", 0, 0, 0.5], ["Se", "6c", 0, 0, 0.2353], ["Se", "18h", 0.1643, 0.8357, 0.5677]], "relaxed_in": "r²SCAN+rVV10", "starting_structure": "a calculated one from the Alexandria database"}, "values": {"curie_temperature_K": null}, "ground_state": {"method": "r²SCAN+rVV10", "program": "dft", "energy_above_hull_meV_per_atom": 1, "magnetic_order": "ferromagnetic", "kind_of_order_is_decided_in_this_method": false}, "notes_on_the_results": {"notes": ["Because of the f moments of Np, none of the figures below is given as a value.", "They are fitted to E = −Σ J e·e over pairs of unit vectors, so a positive J favours parallel spins. There are 2 couplings, out to 9.4 Å, which take in those of longer bonds. The fit misses the energies by 0.00 meV per spin, where those energies span 1.1 meV per spin. The spins are Np 4.0 μB, by the orders' net moments. Spin–orbit coupling is left out, and the functional describes the f moments of Np badly, so what follows may be far from the truth. One of the orders lies 1.1 meV per spin below the calculated order.", "The chief couplings in meV, each with the first atom's number of such neighbours: Np–Np −0.26 (6 at 8.83 Å), 0.00 (6 at 9.38 Å).", "All of one atom's couplings add up to: Np −1.61 meV.", "Cooled in UppASD, the model ends in a spiral or canted state, 1.2 meV per spin below this order. In that state the Np–Np pairs at 8.83 Å that are parallel in this order have a mean cosine of −0.50, and the Np–Np pairs at 9.38 Å that are parallel in this order have a mean cosine of 0.00.", "In a classical Monte Carlo (UppASD) the cooled state orders at 0.96 K, against 3.1 K in mean field. That state isn't the collinear order that was calculated. In one direction its order has next to no stiffness, since its layers or chains are hardly coupled or since couplings cancel, and a lone layer or chain of such spins never quite orders. So the Monte Carlo's figure is only an estimate: the temperature at which the order spreads across the finite sample that was simulated, or across one of its layers. Whether and where the real crystal orders would depend on its anisotropy and on quantum fluctuations, which are left out. The Curie–Weiss temperature is −6.2 K for these classical spins.", "The remaining notes are on the crystal's structure and ground state.", "The magnetic order is undecided, since the lowest states are too close to rank with confidence.", "The gap depends on the order: in r²SCAN+rVV10 and on the same k-points, another state, with opposed spins and no net moment, has a gap that is 0.09 eV wider."]}, "run_times": {"this_property": ["r²SCAN+rVV10 single point, 6 runs (32 atoms, spin-polarised): from 76 s (16 k-points) to 13 min (15 k-points) on 16 vCPUs (Intel Xeon), summing to 22 min.", "UppASD, classical Heisenberg Monte Carlo temperature scan with the model's ground state (1 spin and 6 couplings per cell, supercells of some thousands of spins): 89 s on 16 vCPUs (AMD EPYC).", "Together these used 6.3 vCPU-hours."]}}